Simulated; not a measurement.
{"formula": "Zr5Sn2C3", "space_group": "R-3m", "property": "surface energy and work function", "of": {"face": "(1 0 -1 1)", "terminations": ["Zr, with C at 1.04 Å, Sn at 1.81 Å, Zr at 2.09 Å and Zr at 2.65 Å beneath it as cut", "Sn, with Zr at 0.84 Å, Zr at 1.11 Å, C at 1.74 Å, C at 2.15 Å and Zr at 2.64 Å beneath it as cut"]}, "method": {"name": "r²SCAN on a slab", "program": "dft", "known_error": "In our r²SCAN tests, work functions were 0.2 eV too low on average and up to 0.7 (37 faces of 16 crystals), and five elements' mean surface energies within 21% of measurement; compounds' are untested."}, "notes": ["The surface stress is rough: in our test on one face of a metal, it went from 0.8 to 1.9 N/m with the mesh and the thickness.", "The cut isn't flat, but goes round some atoms.", "The cut breaks 27.3 Zr–Zr (3.15 to 3.38 Å), 10.3 Zr–C (2.27 to 2.40 Å), 8.5 Zr–Sn (3.10 to 3.11 Å) and 6.8 Sn–Sn (3.38 Å) bonds per nm², for the two new faces together.", "The slab's two sides differ, so its energy and stress are their means, and any pair of numbers is in the order of the terminations.", "The slab is bare and stoichiometric. A learned potential (PET-OMat) chose its cut and starting positions, from which r²SCAN relaxed it, with its middle held. A reconstruction may have been missed, and no other thickness was tried.", "The values leave out spin–orbit coupling."], "values": {"mean_surface_energy_J_per_m2": 1.9, "work_function_eV": [3.32, 3.76], "mean_tensile_surface_stress_averaged_over_directions_N_per_m": 2.2, "outer_atoms_move_out_from_slab_middle_A": [{"Zr": -0.22}, {"Sn": -0.01}]}, "structure": {"cell": {"a": 3.376, "c": 51.924}, "sites": [["Zr", "3a", 0, 0, 0], ["Zr", "6c", 0, 0, 0.1905], ["Zr", "6c", 0, 0, 0.2838], ["Sn", "6c", 0, 0, 0.0961], ["C", "3b", 0, 0, 0.5], ["C", "6c", 0, 0, 0.3603]], "relaxed_in": "r²SCAN", "starting_structure": "a calculated one, made by putting other elements into a structure from the Materials Project or the Crystallography Open Database and relaxing it with the learned potential PET-OMat", "slab": {"atoms": 40, "thickness_A": 11.7, "surface_cell": {"a": 3.38, "b": 17.42, "gamma": 95.6}}}, "ground_state": {"method": "r²SCAN", "program": "dft", "energy_above_hull_meV_per_atom": 0, "magnetic_order": "none"}, "run_times": {"this_property": ["The learned potential PET-OMat, first guess at the structure, which DFT may not use (10 atoms): 7 s on 4 vCPUs (Intel Xeon).", "The learned potential PET-OMat, screening and relaxations of candidate slabs, 3 runs (at most 112 atoms): from 51 s (1 face) to 4.8 min (14 faces) on 16 vCPUs, summing to 6.5 min.", "r²SCAN relaxation in a fixed cell, 2 runs (10 atoms, 121 k-points, cell with vacuum, 4 steps): 14 to 20 s each on 4 vCPUs (Intel Xeon 6975P-C).", "r²SCAN relaxation in a fixed cell (40 atoms, 33 k-points, cell with vacuum, 6 steps): 41 s on 16 vCPUs (AMD EPYC).", "r²SCAN single point, 6 runs: from 15 s (10 atoms, 256 k-points, cell with vacuum) to 4.0 min (40 atoms, 64 k-points, cell with vacuum) on 4 vCPUs, summing to 11 min.", "r²SCAN relaxation in a fixed cell (40 atoms, 33 k-points, cell with vacuum, 5 steps): 1.7 min on 16 vCPUs (AMD EPYC).", "r²SCAN single point (40 atoms, 64 k-points, cell with vacuum): 1.9 min on 16 vCPUs (AMD EPYC).", "Together these used 3.7 vCPU-hours.", "These runs were for 4 cuts of its faces together."]}}